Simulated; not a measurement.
{"formula": "Ta2Si", "space_group": "I4/mcm", "property": "dilute substitutional solute", "of": {"solute": "La"}, "method": {"name": "r²SCAN supercell, relaxed in a fixed cell and corrected for its strain", "program": "dft", "known_error": "In pure non-magnetic metals, plain r²SCAN missed 22 measured heats of solution by 0.13 eV on average and up to 0.5, 32 changes of volume by 0.6 Å³ and up to 3.8, with transition metals' the worst, and 18 bindings with a vacancy by 0.07 eV and up to 0.2, and all three heats at saturation were 0.3 to 0.7 eV too high; no compound was checked."}, "notes": ["One atom of La took the place of one of Ta or Si in a supercell of 48 atoms that repeats every 10.1 Å, and the atoms were relaxed in the fixed cell. Each of two unlike sites was calculated.", "The values leave out spin–orbit coupling."], "caution": "Some of these results are doubtful; see the notes after them.", "structure": {"cell": {"a": 6.169, "c": 5.048}, "sites": [["Ta", "8h", 0.1636, 0.6636, 0], ["Si", "4a", 0, 0, 0.25]], "relaxed_in": "r²SCAN", "starting_structure": "a calculated one from the Materials Project"}, "values": {"replaces": "Ta", "heat_of_solution_from_its_element_eV": 3.22, "chemical_potential_of_the_replaced_atom_for_that_heat_from_its_element_eV": -0.15, "heat_of_solution_at_saturation_eV": 3.37, "change_of_volume_Å3_per_solute_atom": 11.4}, "ground_state": {"method": "r²SCAN", "program": "dft", "energy_above_hull_meV_per_atom": 0, "magnetic_order": "none"}, "notes_on_the_results": {"notes": ["Its heat of solution on Ta is 3.22 eV, counted from double hcp La (space group P6_3/mmc). That is for the growth of the host that favours the solute most, with a chemical potential, counted from the element at 0 K, of −0.15 eV for Ta, in equilibrium with solid Ta₅Si₃ from the Materials Project. The heat would be 7.20 eV on Si, in the growth that favours each. So those differences needn't be site preferences. The La prefers the site of Ta to that of Si by 4.08 eV where the host is grown poorest in Ta, and the site of Ta to that of Si by 3.93 eV where it is poorest in Si. At saturation the heat on Ta is 3.37 eV, with chemical potentials, counted from the elements at 0 K, of −0.10 eV for La and −0.10 eV for Ta, in equilibrium with solid Ta₃Si from the Materials Project and solid La₄Si₃ (structure by analogy). That heat depends on how stable solid La₄Si₃ really is, for which only a predicted structure was used. The higher the heat at saturation, the less dissolves.", "With the La on Ta, relaxing moves the nearest atoms: 4 Si by 0.08 Å outwards; 3 Ta by 0.01 Å outwards on average. The La ends 0.23 Å off the site, and as nearest neighbours has 3 Ta at 2.67 to 3.07 Å and 4 Si at 2.78 Å. By the cell's stress and the host's bulk modulus, each atom of La would swell the crystal by 11.4 Å³, or 71% of a mean atom's volume. For the fixed cell's strain, 0.08 eV has been taken off its energy there. For a large misfit, larger cells changed the heats by up to 0.2 eV in our three tests, and may change them by more. This state has no moments, and no run started with one on the solute.", "On Si the La would change the volume by +15.8 Å³, and has 8 Ta at 2.54 to 2.99 Å and 2 Si at 2.69 Å.", "No site between the atoms was calculated. Each cell was relaxed again after the La had been pushed 0.3 Å off its place, so that no symmetry could hold it. That lowered the cell's energy by 0.09 eV for the lone La on Si, and the results above are for that form. A lower form may still have been missed. Zero-point motion and the entropy of vibrations are left out.", "The remaining notes are on the crystal's structure and ground state.", "Spin–orbit coupling takes the ground state's density of states at the Fermi level from 0.47 to 0.37 per eV per atom."]}, "run_times": {"this_property": ["Choice of a supercell: 4 s on 16 vCPUs (AMD EPYC).", "r²SCAN single point, 3 runs (6 atoms, 1,536 k-points): 10 to 14 s each on 4 vCPUs (AMD EPYC), summing to 37 s.", "r²SCAN single point, 6 runs (48 atoms): from 33 s (3×3×3 k-mesh, spin-polarised) to 3.4 min (192 k-points) on 16 vCPUs (AMD EPYC), summing to 7.7 min.", "r²SCAN relaxation in a fixed cell, 7 runs (48 atoms, 3×3×3 k-mesh): from 20 s (4 steps) to 64 s (6 steps) on 16 vCPUs (AMD EPYC), summing to 4.3 min.", "Together these used 3.2 vCPU-hours.", "Its runs, timed or not, include those on the perfect crystal, but not any shared ones behind its elements' energies and its competing phases."]}}